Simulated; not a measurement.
{"formula": "Sc6CoNi5", "space_group": "Cmmm", "property": "orbital make-up of the electronic states", "method": {"name": "r²SCAN, with Löwdin's projections of the states", "program": "our DFT code", "known_error": "In our tests on 61 crystals, our DFT code and VASP agreed within 0.05 eV on a centre and 1 point on a share nine times in ten, but another choice of orbitals often changes a share by 10 to 60% of itself, and typically moves a centre by 0.1 eV, or by 0.3 for an early metal's d and 0.7 for a metal's p."}, "notes": ["Our DFT code projects the states on free atoms' orbitals, made orthogonal by Löwdin's method, and our own script averages over energy, so counts and shares are approximate.", "A shell's centre is the mean energy of the middle 80% of its filled states, over all its element's atoms, and its marks are the means around their 10% and 90% points. Its count includes its share of the bonds, so a formally empty shell has one too.", "Energies are from the Fermi level, and states are counted down to −12 eV, or −17 for Sc 3d. A shell may have gaps between its marks, so its centre is a mean and needn't be a level. Weight in a distant band can pull a mark far out, and the centre too.", "Densities of states are of both spins, and are converged to about 5%, except beside narrow peaks and in dips. Those at the Fermi level are averaged over about 0.1 eV, so beside a steep edge they take in its tail.", "The rest of the states lies in shells that aren't named, such as most elements' outer s, or in no orbital, as between the atoms. Most metals' empty p shells aren't projected on, so their neighbours' counts and shares take in part of that weight.", "The d shell of Sc is wide enough to take in part of the neighbours' states, so its weight in the filled states and at the Fermi level can be too high.", "The remaining notes are on the crystal's structure and ground state.", "r²SCAN puts the magnetic metals Cr, Fe and Co too low in energy beside many of their compounds, so one that has been made can seem unstable, most of all where that element is among its competing phases.", "r²SCAN can give a metal moments that are too large, or that the real one lacks, and can choose the wrong order."], "values": {"filled_shells": {"Sc 3d": {"electrons_per_atom": 2.0, "centre_eV": -2.14, "lower_mark_eV": -3.7, "upper_mark_eV": -0.5}, "Co 3d": {"electrons_per_atom": 7.9, "centre_eV": -2.04, "lower_mark_eV": -3.3, "upper_mark_eV": -1.1}, "Ni 3d": {"electrons_per_atom": 8.9, "centre_eV": -2.16, "lower_mark_eV": -3.0, "upper_mark_eV": -1.3}}, "states_at_the_fermi_level_per_eV_per_atom": 0.52, "mean_states_per_eV_per_atom_in_ranges_from_the_fermi_level": {"−1.5 to 0 eV": 0.74, "−0.3 to 0 eV": 0.5, "0 to 0.3 eV": 0.6, "0 to 1.5 eV": 0.94}, "shares_at_the_fermi_level_percent": {"Sc 3d": 40, "Ni 3d": 30, "Co 3d": 4, "the rest": 26}, "states_at_the_fermi_level_per_eV_per_atom_of_its_element": {"Sc 3d": 0.41, "Co 3d": 0.22, "Ni 3d": 0.37}}, "structure": {"cell": {"a": 4.462, "b": 13.379, "c": 6.28}, "sites": [["Sc", "4k", 0, 0, 0.2488], ["Sc", "8n", 0, 0.3333, 0.249], ["Co", "2b", 0.5, 0, 0], ["Ni", "2c", 0.5, 0, 0.5], ["Ni", "4i", 0, 0.1664, 0], ["Ni", "4j", 0, 0.1677, 0.5]], "relaxed_in": "r²SCAN", "starting_structure": "a calculated one from the Alexandria database"}, "ground_state": {"method": "r²SCAN", "program": "our DFT code", "energy_above_hull_meV_per_atom": 6, "magnetic_order": "antiferromagnetic"}, "notes_on_the_results": {"notes": ["Within 1.5 eV of the Fermi level the density of states, per eV and atom and averaged over about 0.1 eV, is highest (1.87) at +1.30 eV. It stays above half of that from +0.88 to +1.43 eV. Within 1.5 eV of the Fermi level it is lowest (0.36) at the upper end of that range."]}, "run_times": {"this_property": ["Our DFT code, r²SCAN single point with density of states (24 atoms, 144 k-points, 825-point k-mesh for the density of states, spin-polarised): 2.8 min on 16 vCPUs (AMD EPYC)."]}}